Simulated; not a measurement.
{"material": "amorphous Ta₂O₅", "defect": "Cd in place of Ta", "method": "These results are calculated by density functional theory, in the hybrid HSE06 unless a key names another functional. The film is modelled by 6 periodic cells, with no surface, which were chosen from 8 for a low energy and a wide gap. First the learned potential PET-MAD-S 1.6 quenched them from the melt at about 70 K/ps, with springs to keep hot anions from pairing. r²SCAN then aged each by keeping whichever of over 100 local disturbances lowered it, and r²SCAN+rVV10 relaxed it to zero stress. Plain r²SCAN then relaxed its atoms once more. Each site is a random Ta atom of a cell. The film only relaxes about the defect, and isn't melted or annealed with it, so an impurity that was there during growth may be bonded otherwise. Our plane-wave PAW DFT code relaxed each charge at fixed volume and spin, first in r²SCAN (500 eV) from distorted starts and from the neighbouring charges' structures, and then in HSE06 (450 eV) from the best of those, at Γ. Spin–orbit coupling and zero-point motion are left out. Charged cells have Kumagai and Oba's correction, and vertical levels that of Gake et al., both in our own code, with the film's dielectric constants from perturbation theory in r²SCAN, at Γ in one to three of its cells.", "known_error": "In our tests, mostly on vacancies, H and main-group guests in oxides and nitrides, a site's thermodynamic level in HSE06 moved by 0.05 eV in VASP at the same structures (root mean square), by 0.2 in a cell four times as large, and by 0.2 with 60% more starts, which moved a mean of six sites by 0.1. Most hardly moved, and a few by 1 eV or more. Those starts moved HSE06's vertical levels by 0.4 eV, and formation energies in both HSE06 and r²SCAN by 0.2, apart from two sites in Si₃N₄. Where we compared them, HSE06's gaps of such cells lay from about 1.5 eV under measured ones (SiO₂ and AlN) to about 1 over (Nb₂O₅), so whether a level near an edge is in a real film's gap isn't settled.", "check_against_measurements": "In HSE06, eleven vertical levels in amorphous oxides were 0.9 eV from measured absorption, photoemission and detrapping energies (root mean square), which misses our bar of 0.6, though an absorption also has the attraction that these leave out. The error in a change was 1.2 eV, against 2.1 for predicting none. HSE06's thermodynamic levels in two silicate glasses failed against redox potentials in melts: under 80% of pairs were in order, and changes were worse than predicting none. A melt compensates each charge and these cells don't, and the errors follow the defect's charge, by about 1 eV for each unit.", "definitions": "A level is the Fermi level at which two relaxed charges are equal in energy, whatever barrier lies between them. A vertical level keeps the atoms of its first charge, and has no attraction between electron and hole. Each method's edges are its own highest filled and lowest empty levels of the same cell with nothing added. They can be tail states, and they and the film's own traps can lie on the miscoordinated atoms that a fast quench leaves. U is the level at which a charge gains an electron less that at which it loses one. It is given only at sites where every carrier is on or beside the defect, and the spin on the Cd changes in both steps with no bond between anions made or broken, so its mean needn't be the difference of the mean levels. A carrier counts as spread if under about half of it lies in a sphere of 15 atoms' volume. So small a cell can't hold a shallow, hydrogen-like state. A state with no unpaired electron is spin-restricted. Each method has its own state of each charge, which is the lowest that it found, except that one with a spread carrier has to be 0.7 eV lower to count, and one with a carrier trapped elsewhere 0.5 eV. Charges that weren't tried can be lower, as the film itself can trap further carriers. A bond is any contact within 0.45 Å of the covalent radii's sum that no third atom bridges at over 80°. Formation energies have the Fermi level at the method's own valence edge, and exchange atoms with hcp Cd and bcc Ta. They leave out what the glass itself gained, where undoing the defect shows a gain. If the Cd held all the change, its formal valence would be the charge plus 5. An atom's spin or share is that in its Voronoi cell.", "charges_tried": ["−1", "−2", "−3"], "site": "4 of 6", "place_angstrom": [5.16, 7.96, 2.25], "bonds_of_the_Ta_that_was_there_in_r2scan": "O at 1.93, O at 1.95, O at 1.96, O at 1.98, O at 2.02, O at 2.03 Å", "the_host_cells_atoms_by_number_of_bonds_in_r2scan": {"O": {"2": 60, "3": 15}, "Ta": {"4": 1, "5": 14, "6": 14, "7": 1}}, "structure_before_relaxing_made_from_the_r2scan_host": {"lattice_angstrom": [[11.385, -0.149, 0.019], [-0.15, 11.592, -0.033], [0.018, -0.032, 11.585]], "positions_angstrom": {"O1": [10.08, 2.67, 7.03], "O2": [6.6, 0.81, 3.03], "O3": [1.36, 6.99, 7.25], "O4": [3.78, 0.42, 7.86], "O5": [0.48, 7.33, 9.8], "O6": [8.26, 4.22, 11.68], "O7": [0.49, 2.14, 9.58], "O8": [6.89, 9.37, 9.47], "O9": [7.6, 3.61, 7.08], "O10": [2.51, 10.36, 0.51], "O11": [4.69, 9.65, 7.81], "O12": [7.02, 8.35, 1.96], "O13": [11.04, 9.82, 5.12], "O14": [7.84, -1.3, 3.63], "O15": [6.18, 9.3, 5.57], "O16": [6.3, 3.47, 1.63], "O17": [4.39, 12.11, 4.33], "O18": [3.3, 6.65, 11.03], "O19": [7.62, 5.57, 5.23], "O20": [2.9, 8.93, 9.8], "O21": [3.16, 3.26, 3.51], "O22": [10.96, 4.2, 2.57], "O23": [5.86, 11.61, 6.14], "O24": [5.0, 9.76, 3.15], "O25": [5.49, 5.91, 6.39], "O26": [0.71, 3.21, 4.6], "O27": [2.99, 5.38, 8.45], "O28": [10.39, 6.23, 0.28], "O29": [1.05, 8.03, 0.74], "O30": [7.23, 1.32, 10.94], "O31": [9.91, 0.61, 10.91], "O32": [1.83, 5.92, 3.08], "O33": [3.13, 7.97, 2.15], "O34": [2.7, 1.44, 5.53], "O35": [10.83, 11.57, 8.2], "O36": [8.93, 3.02, 9.53], "O37": [5.44, 6.15, 1.56], "O38": [9.92, 4.56, 5.12], "O39": [10.57, 9.06, 7.38], "O40": [4.81, 8.71, 12.05], "O41": [4.74, -0.13, -0.85], "O42": [8.76, 2.34, 4.22], "O43": [1.4, 4.73, 10.34], "O44": [5.26, 4.44, 10.68], "O45": [5.44, 7.28, 4.06], "O46": [7.19, 8.03, 7.38], "O47": [10.53, 6.99, 5.65], "O48": [8.61, 5.39, 2.57], "O49": [8.7, 2.24, 1.59], "O50": [7.46, 10.57, 0.38], "O51": [10.63, 3.26, 0.09], "O52": [1.69, 3.47, 1.33], "O53": [5.51, 6.9, 9.08], "O54": [4.97, 2.94, 6.67], "O55": [10.93, 4.89, 8.23], "O56": [8.29, 5.77, 8.56], "O57": [1.56, 8.15, 4.63], "O58": [6.59, 11.63, 8.61], "O59": [1.82, 9.71, 7.11], "O60": [1.99, 11.42, 9.68], "O61": [3.05, 2.33, 10.8], "O62": [9.18, 7.98, 10.01], "O63": [1.12, 0.97, 0.16], "O64": [9.67, 8.7, 1.1], "O65": [7.14, 6.5, 11.04], "O66": [0.72, 9.73, 2.76], "O67": [3.63, 1.03, 1.75], "O68": [6.24, 3.42, 4.28], "O69": [1.26, 0.86, 3.19], "O70": [10.63, 0.6, 5.22], "O71": [8.32, 10.63, 6.8], "O72": [10.82, 6.96, 3.08], "O73": [11.19, 9.85, 10.6], "O74": [8.25, 7.74, 4.51], "O75": [9.77, 11.05, 2.4], "Ta76": [10.14, 10.75, 6.67], "Ta77": [4.39, 1.2, 6.33], "Ta78": [9.17, 4.08, 8.09], "Ta79": [6.02, 10.81, 4.24], "Ta80": [3.07, 0.58, 0.01], "Ta81": [1.41, 4.15, 3.03], "Ta82": [7.3, 2.46, 2.95], "Ta83": [11.18, 10.98, 3.55], "Ta84": [1.27, 3.03, 11.06], "Ta85": [6.26, 4.25, 5.96], "Ta86": [4.24, 5.78, 9.75], "Ta87": [8.92, 2.14, 11.29], "Ta88": [6.42, 4.98, 0.48], "Ta89": [9.8, 4.78, 1.17], "Ta90": [3.02, 1.44, 3.56], "Ta91": [6.43, 11.18, 10.41], "Ta92": [1.08, 5.91, 8.8], "Ta93": [10.33, 2.7, 5.2], "Ta94": [8.29, 9.75, 1.81], "Ta95": [1.19, 7.81, 2.8], "Ta96": [0.49, 8.29, 6.22], "Ta97": [10.72, 8.1, 11.14], "Ta98": [2.96, 10.22, 8.42], "Ta99": [6.54, 9.98, 7.49], "Ta100": [7.51, 7.32, 9.38], "Ta101": [2.94, 8.55, 11.71], "Ta102": [0.22, 0.26, 10.04], "Ta103": [6.63, 7.31, 5.51], "Ta104": [9.4, 6.22, 4.26], "Cd105": [5.16, 7.96, 2.25]}}, "gap_in_hse06_ev": 5.05, "gap_in_r2scan_ev": 3.94, "levels": [{"charges": "−1/−2", "above_valence_edge_in_hse06_ev": 2.63, "below_conduction_edge_in_hse06_ev": 2.43, "above_valence_edge_in_r2scan_ev": 1.72, "notes_on_hse06": ["Here the spin changes on the atoms beside the Cd, and hardly on the Cd itself."]}, {"charges": "−2/−3", "above_valence_edge_in_hse06_ev": 1.52, "below_conduction_edge_in_hse06_ev": 3.53, "above_valence_edge_in_r2scan_ev": 0.79, "notes_on_hse06": ["Here the spin changes on the atoms beside the Cd, and hardly on the Cd itself."]}, {"charges": "−1/−3", "above_valence_edge_in_hse06_ev": 2.07, "below_conduction_edge_in_hse06_ev": 2.98, "above_valence_edge_in_r2scan_ev": 1.25}], "vertical_levels": [{"from_charge": "−2", "to_charge": "−3", "above_valence_edge_in_hse06_ev": 3.43, "below_conduction_edge_in_hse06_ev": 1.62}], "states_in_hse06": [{"charge": "−1", "unpaired_electrons": 0, "carriers": "on or beside the defect", "lowest_of_the_charges_tried_at_fermi_levels": "below 2.07 eV", "formation_energy_in_r2scan_ev": 11.72, "correction_included_in_hse06_ev": 0.07, "bonds_of_the_added_Cd": "O at 2.12, O at 2.14, O at 2.20, O at 2.21, O at 2.42 Å", "new_bonds_between_anions": ["O12–O74 at 1.42 Å"], "other_minima": [{"uncorrected_energy_over_this_in_hse06_ev": 0.49, "unpaired_electrons": 0}], "unpaired_electrons_tried_in_either_method": [0, 2], "starts": {"HSE06": 2, "r²SCAN": 26}, "largest_force_ev_per_angstrom": 0.035, "relaxed_positions_of_atoms_that_moved_over_0.15_angstrom": {"O1": [10.33, 2.9, 7.0], "O2": [6.82, 0.84, 3.18], "O3": [0.78, 6.68, 7.03], "O4": [3.67, 0.3, 7.75], "O6": [8.21, 4.04, 11.53], "O8": [6.85, 9.16, 9.62], "O9": [7.85, 3.5, 6.92], "O12": [7.53, 8.07, 2.62], "O14": [8.08, -1.26, 3.85], "O15": [6.38, 9.27, 5.67], "O16": [6.33, 3.25, 1.54], "O17": [4.54, 12.25, 4.37], "O18": [3.42, 6.81, 11.24], "O19": [7.73, 5.69, 5.24], "O22": [11.03, 4.28, 2.36], "O23": [5.82, 11.53, 6.27], "O24": [5.19, 9.88, 3.26], "O25": [5.71, 5.77, 6.65], "O26": [0.74, 3.18, 4.37], "O27": [2.92, 5.86, 8.37], "O28": [10.29, 6.19, 0.16], "O30": [7.24, 0.89, 11.21], "O32": [1.89, 5.98, 2.87], "O33": [3.03, 8.25, 2.04], "O34": [2.82, 1.62, 5.53], "O36": [8.74, 2.67, 9.46], "O37": [5.53, 5.91, 1.61], "O38": [10.16, 4.66, 4.92], "O40": [4.95, 9.28, 11.61], "O41": [4.66, 0.06, -0.83], "O42": [8.86, 2.49, 4.24], "O43": [1.68, 4.76, 10.22], "O44": [5.07, 4.44, 10.69], "O45": [5.17, 7.15, 4.56], "O46": [7.15, 7.95, 7.52], "O47": [10.11, 7.29, 5.41], "O48": [8.57, 5.16, 2.47], "O49": [8.85, 2.28, 1.61], "O50": [7.32, 10.28, 0.71], "O51": [10.66, 3.27, -0.08], "O53": [5.48, 6.82, 9.25], "O54": [5.17, 2.9, 6.73], "O55": [10.84, 4.76, 8.72], "O56": [8.22, 5.56, 8.62], "O57": [1.36, 8.06, 4.57], "O58": [6.42, 11.37, 8.91], "O59": [1.73, 9.43, 7.11], "O65": [7.19, 6.36, 11.11], "O68": [6.35, 3.52, 4.24], "O69": [1.43, 0.77, 3.3], "O71": [8.26, 10.7, 6.99], "O72": [10.78, 6.92, 2.93], "O74": [7.93, 7.64, 3.91], "Ta78": [9.19, 3.94, 8.25], "Ta79": [6.17, 10.84, 4.35], "Ta81": [1.45, 4.2, 2.85], "Ta84": [1.24, 3.06, 10.91], "Ta85": [6.44, 4.19, 5.98], "Ta86": [4.09, 5.86, 9.85], "Ta87": [8.75, 1.96, 11.3], "Ta88": [6.34, 4.85, 0.46], "Ta89": [9.77, 4.67, 0.98], "Ta90": [3.15, 1.52, 3.59], "Ta91": [6.19, 10.76, 10.7], "Ta94": [8.44, 9.76, 2.03], "Ta96": [0.27, 8.24, 6.11], "Ta98": [2.87, 10.12, 8.36], "Ta99": [6.5, 9.88, 7.65], "Ta100": [7.51, 7.18, 9.45], "Ta101": [3.18, 8.75, 11.73], "Ta104": [9.43, 6.09, 4.02], "Cd105": [5.13, 7.79, 2.52]}}, {"charge": "−2", "unpaired_electrons": 1, "carriers": "on or beside the defect", "formation_energy_in_r2scan_ev": 13.44, "correction_included_in_hse06_ev": 0.23, "bonds_of_the_added_Cd": "O at 2.10, O at 2.15, O at 2.18, O at 2.25, O at 2.28 Å", "atoms_with_most_spin": [{"atom": "O12", "spin": 0.83, "from_the_added_atom_angstrom": 2.3, "bonds": "Ta at 1.95, Cd at 2.28 Å"}, {"atom": "O14", "spin": 0.17, "from_the_added_atom_angstrom": 3.6, "bonds": "Ta at 1.92, Ta at 1.93 Å"}], "other_minima": [{"uncorrected_energy_over_this_in_hse06_ev": 0.15, "unpaired_electrons": 1}], "unpaired_electrons_tried_in_either_method": [1], "starts": {"HSE06": 4, "r²SCAN": 12}, "largest_force_ev_per_angstrom": 0.036, "relaxed_positions_of_atoms_that_moved_over_0.15_angstrom": {"O1": [10.23, 2.72, 7.01], "O2": [6.79, 0.64, 3.08], "O8": [6.87, 9.23, 9.55], "O9": [7.75, 3.44, 7.06], "O12": [7.25, 8.28, 2.1], "O14": [7.8, -1.56, 3.62], "O15": [6.31, 9.24, 5.68], "O16": [6.33, 3.25, 1.61], "O17": [4.55, 12.31, 4.33], "O18": [3.45, 6.83, 11.14], "O22": [11.01, 4.32, 2.48], "O24": [4.81, 9.86, 3.42], "O25": [5.75, 5.71, 6.7], "O26": [0.72, 3.19, 4.45], "O30": [7.18, 1.11, 11.04], "O32": [1.89, 6.0, 2.92], "O33": [3.05, 8.21, 1.94], "O37": [5.48, 5.89, 1.64], "O40": [4.99, 9.37, 11.5], "O41": [4.64, 0.16, -0.91], "O45": [5.32, 7.08, 4.56], "O58": [6.49, 11.45, 8.79], "O69": [1.39, 0.79, 3.26], "Ta85": [6.42, 4.14, 5.99], "Ta87": [8.76, 2.03, 11.32], "Ta91": [6.21, 10.9, 10.56], "Ta95": [1.19, 7.86, 2.65], "Ta101": [3.25, 8.79, 11.68], "Ta103": [6.7, 7.2, 5.66], "Cd105": [5.08, 7.77, 2.59]}}, {"charge": "−3", "unpaired_electrons": 0, "lowest_of_the_charges_tried_at_fermi_levels": "above 2.07 eV", "formation_energy_in_r2scan_ev": 14.23, "correction_included_in_hse06_ev": 0.53, "bonds_of_the_added_Cd": "O at 2.12, O at 2.17, O at 2.17, O at 2.22, O at 2.26 Å", "unpaired_electrons_tried_in_either_method": [0], "starts": {"HSE06": 2, "r²SCAN": 11}, "largest_force_ev_per_angstrom": 0.025, "relaxed_positions_of_atoms_that_moved_over_0.15_angstrom": {"O8": [6.86, 9.21, 9.58], "O9": [7.72, 3.45, 7.07], "O12": [7.22, 8.2, 1.88], "O15": [6.3, 9.26, 5.7], "O16": [6.31, 3.23, 1.56], "O17": [4.48, 12.25, 4.37], "O18": [3.45, 6.82, 11.13], "O20": [2.74, 8.95, 9.77], "O22": [11.02, 4.3, 2.48], "O24": [4.91, 9.84, 3.36], "O25": [5.72, 5.75, 6.66], "O30": [7.18, 1.12, 11.05], "O32": [1.9, 6.0, 2.95], "O33": [3.07, 8.19, 1.96], "O37": [5.4, 5.82, 1.59], "O38": [10.03, 4.57, 5.03], "O40": [4.95, 9.35, 11.48], "O41": [4.65, 0.17, -0.84], "O44": [5.13, 4.38, 10.64], "O45": [5.36, 7.09, 4.5], "O58": [6.5, 11.43, 8.84], "O65": [7.11, 6.33, 11.05], "Ta85": [6.41, 4.18, 5.99], "Ta87": [8.75, 2.03, 11.33], "Ta88": [6.32, 4.81, 0.47], "Ta91": [6.2, 10.86, 10.62], "Ta99": [6.52, 9.9, 7.62], "Ta101": [3.2, 8.77, 11.69], "Ta103": [6.7, 7.24, 5.63], "Cd105": [5.18, 7.77, 2.49]}}]}